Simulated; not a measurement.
{"formula": "La4PTe3", "space_group": "R-3m", "property": "optical response and colour of a metal", "method": {"name": "r²SCAN+rVV10", "program": "dft", "known_error": "In our tests on 21 metals, its reflectance near 633 nm missed the measured one by 4 percentage points in the median, but by 19 to 28 in copper, TiN and AuAl₂, and in an earlier test by 38 in VN."}, "notes": ["The spectrum is that of independent particles, without local fields or spin–orbit coupling. The free electrons' damping isn't calculated, but taken as 0.1 eV. The transitions between bands are smeared by 0.1 eV, and their lifetimes, which would smooth peaks and dips, are left out.", "A reflectance is a flat surface's at normal incidence, and the colour is that of its mirror reflection in daylight. They and ε are means over polarisations. The film is free-standing and has that mean ε, and the sunlight is AM1.5G. The sphere is far smaller than the wavelength, and a value for a range is a mean over photon energy. The dip is the lowest clear local minimum from 390 to 750 nm, and its place is only rough.", "r²SCAN+rVV10 misplaces the f levels of La, so the transitions from or to them are unreliable.", "The lowest plasmon is taken as the first energy at which ε₁ rises through zero with an ε₂ under 2, or under 5 if that zero is sharp. The strongest peak of energy loss can lie far higher. Over 8 eV ε₁ often grazes zero, so the plasmon can be many eV wide, and another zero could have counted. Its energy hasn't been tested against measurement."], "structure": {"cell": {"a": 4.431, "c": 45.31}, "sites": [["La", "6c", 0, 0, 0.1245], ["La", "6c", 0, 0, 0.3679], ["P", "3a", 0, 0, 0], ["Te", "3b", 0, 0, 0.5], ["Te", "6c", 0, 0, 0.2528]], "relaxed_in": "r²SCAN+rVV10", "starting_structure": "a calculated one from the Alexandria database"}, "values": {"unscreened_plasma_energy_of_free_electrons_eV": 3.3, "least_unscreened_plasma_energy_over_polarisations_eV": 2.61, "polarisation_of_plasmon_and_onset": "across c", "lowest_plasmon_eV": 10.49, "interband_onset_eV": null, "reflectance_percent": {"450 nm": 23, "550 nm": 17, "633 nm": 13, "650 nm": 13}, "permittivity_at_633_nm": {"ε1": 2.7, "ε2": 2.5}, "dip_in_reflectance": {"wavelength_nm": 650, "reflectance_percent": 13}, "interband_ε2": {"0.5 eV": 48, "0.75 eV": 12, "1 eV": 4.1, "1.25 eV": 2.7, "1.5 eV": 2.5, "2 eV": 2.4, "3 eV": 3.7, "5 eV": 9.3}, "colour_CIELAB": {"L*": 49, "a*": -3, "b*": -10, "C*": 11}, "sunlight_absorbed_by_an_opaque_piece_percent": 58, "daylight_through_a_10_nm_film_percent": 72, "width_of_hyperbolic_range_eV": 0.0, "absorption_of_a_small_sphere_in_water_um2_per_um3": {"400 to 700 nm": 11, "700 to 1350 nm": 24}, "mean_interband_ε2_from_800_to_2500_nm": 10}, "ground_state": {"method": "r²SCAN+rVV10", "program": "dft", "energy_above_hull_meV_per_atom": 11, "magnetic_order": "none"}, "notes_on_the_results": {"notes": ["The free electrons' plasma energy is 3.30 eV (3.6 across c and 2.6 along c). The plasmon is given for light polarised across c, where the crystal conducts best. That polarisation's ε₁ first rises through zero at 1.63 eV, but with an ε₂ of 2.5 that is too damped to count as a plasmon. With such a loss a zero counts only if its width is under a fifth of its energy, and this one's width is 0.44 eV. The lowest zero that is sharp, or has little loss, is the plasmon at 10.49 eV.", "Up to 8 eV, the mean ε₂ of the transitions between bands has a local peak of 9.4 at 5.1 eV. For light polarised across c, the ε₂ of the transitions between bands is already over 1 at 0.3 eV, the lowest energy that is looked at, so no onset is given. A clear window, in which it stays under 1 just above the plasmon, is looked for only where the plasmon lies under 5 eV.", "Between 0.5 and 5 eV, a small sphere of it in water absorbs with its most prominent peak at 1.41 eV, where its cross-section for each volume is 49 μm² per μm³ and ε is −3.1 + 2.7i. The sphere's plasmon needs ε₁ near −3.5 and a small ε₂.", "From 6.16 eV to 6.26 eV, ε₁ is negative for one polarisation and positive for another. But to count as hyperbolic it has to be larger in size than ε₂ in both, and no such range is 0.05 eV wide. Within that stretch it comes nearest at 6.20 eV, where ε is 0.40 + 8.0i across c and −0.51 + 9.2i along c."]}, "run_times": {"this_property": ["r²SCAN+rVV10 single point with independent-particle optics (8 atoms, 256 k-points, 166 bands, k·p interpolation between the k-points): 82 s on 4 vCPUs (AMD EPYC)."]}}